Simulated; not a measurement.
{"formula": "Mn3Fe2V(PO4)6", "space_group": "P1", "property": "magnetic ground state among collinear orders", "method": {"name": "r²SCAN+U (U = 1.7 eV on Mn, 2.5 eV on Fe and 1 eV on V)", "program": "dft", "known_error": "On oxides and halides with a U in our tests, it told rightly whether a magnet has a net moment or is an antiferromagnet in 158 of 184, missed measured ordered moments by 0.3 μB on average, and gave an order to 10 of 11 that really have none. Its competing phases and elements may have used any of our builds. Put on one zero, their energies agreed within 0.13 meV per atom in nine of ten, but about one magnetic run in fifty ended in another state."}, "notes": ["The moments are spins alone, and a site's is that within a sphere whose radius is about 0.4 of its atom's shortest bond.", "A label such as Mn3 counts that element's sites, in the structure's order.", "In our tests on oxides, the gap in r²SCAN with a U missed measured ones by 0.5 eV on average, and was about as often too wide as too narrow.", "With a U, an order of the d orbitals can distort a crystal far more than it really does."], "caution": "Some of these results are doubtful; see the notes after them.", "values": {"magnetic_order": "ferromagnetic", "kind_of_order_is_decided_in_this_method": false, "net_moment_μB_per_formula_unit": 20.0, "magnetisation_T": 0.54, "site_moments_μB": {"Mn3": 3.31, "Mn2": 3.31, "Mn1": 2.62, "Fe2": 3.46, "Fe1": 3.46, "V": 0.83, "O5": 0.03, "O18": 0.03, "O12": 0.05, "O1": 0.05, "O7": 0.05}, "list_of_orders": [{"order": "spins opposed in none of the Fe2–Mn1 pairs at 2.94 Å, none of the Fe2–Mn2 pairs at 2.95 Å, all of the Mn2–Mn3 pairs at 4.41 Å, all of the Mn1–V pairs at 4.41 Å and all of the Fe2–V pairs at 4.87 Å", "energy_meV_per_magnetic_atom": -0.1}, {"order": "spins opposed in none of the Fe2–Mn1 pairs at 2.94 Å, all of the Fe2–Mn2 pairs at 2.95 Å, all of the Mn2–Mn3 pairs at 4.41 Å, all of the Mn1–V pairs at 4.41 Å and all of the Fe2–V pairs at 4.87 Å", "energy_meV_per_magnetic_atom": 0.0}, {"order": "parallel spins", "energy_meV_per_magnetic_atom": 0}, {"order": "spins opposed in all of the Fe2–Mn1 pairs at 2.94 Å, none of the Fe2–Mn2 pairs at 2.95 Å, all of the Mn2–Mn3 pairs at 4.41 Å, all of the Mn1–V pairs at 4.41 Å and none of the Fe2–V pairs at 4.87 Å", "energy_meV_per_magnetic_atom": 1.1}, {"order": "Mn and Fe opposed to V (spins opposed in none of the Fe2–Mn1 pairs at 2.94 Å, none of the Fe2–Mn2 pairs at 2.95 Å, none of the Mn2–Mn3 pairs at 4.41 Å, all of the Mn1–V pairs at 4.41 Å and all of the Fe2–V pairs at 4.87 Å)", "energy_meV_per_magnetic_atom": 1.9}, {"order": "Fe and V opposed to Mn (spins opposed in all of the Fe2–Mn1 pairs at 2.94 Å, all of the Fe2–Mn2 pairs at 2.95 Å, none of the Mn2–Mn3 pairs at 4.41 Å, all of the Mn1–V pairs at 4.41 Å and none of the Fe2–V pairs at 4.87 Å)", "energy_meV_per_magnetic_atom": 4.1}, {"order": "Fe opposed to Mn and V (spins opposed in all of the Fe2–Mn1 pairs at 2.94 Å, all of the Fe2–Mn2 pairs at 2.95 Å, none of the Mn2–Mn3 pairs at 4.41 Å, none of the Mn1–V pairs at 4.41 Å and all of the Fe2–V pairs at 4.87 Å)", "energy_meV_per_magnetic_atom": 6.5}]}, "structure": {"cell": {"a": 8.234, "b": 8.437, "c": 8.532, "alpha": 60.41, "beta": 61.29, "gamma": 89.98}, "sites": [["Mn", "1a", 0, 0, 0], ["Mn", "1a", 0.1443, 0.7119, 0.577], ["Mn", "1a", 0.5019, 0.5026, 0.992], ["Fe", "1a", 0.07, 0.3578, 0.2836], ["Fe", "1a", 0.5725, 0.8572, 0.2841], ["V", "1a", 0.6417, 0.2176, 0.57], ["P", "1a", 0.3064, 0.3906, 0.5068], ["P", "1a", 0.3195, 0.8162, 0.7887], ["P", "1a", 0.3341, 0.1141, 0.0629], ["P", "1a", 0.8235, 0.3129, 0.0801], ["P", "1a", 0.8237, 0.8981, 0.7845], ["P", "1a", 0.8257, 0.6145, 0.4844], ["O", "1a", 0.0054, 0.4682, 0.8784], ["O", "1a", 0.0088, 0.8682, 0.6528], ["O", "1a", 0.0135, 0.6698, 0.4633], ["O", "1a", 0.1331, 0.8548, 0.9078], ["O", "1a", 0.1363, 0.2327, 0.733], ["O", "1a", 0.1413, 0.0365, 0.1016], ["O", "1a", 0.2707, 0.401, 0.3433], ["O", "1a", 0.3047, 0.6212, 0.9662], ["O", "1a", 0.3089, 0.2797, 0.0953], ["O", "1a", 0.3341, 0.5872, 0.4774], ["O", "1a", 0.3389, 0.8045, 0.6057], ["O", "1a", 0.3736, 0.96, 0.222], ["O", "1a", 0.5016, 0.3526, 0.4654], ["O", "1a", 0.5021, 0.9747, 0.6758], ["O", "1a", 0.5073, 0.1894, 0.8343], ["O", "1a", 0.6341, 0.3459, 0.103], ["O", "1a", 0.6397, 0.7355, 0.9145], ["O", "1a", 0.642, 0.5691, 0.6854], ["O", "1a", 0.8103, 0.1145, 0.1073], ["O", "1a", 0.8143, 0.7779, 0.2942], ["O", "1a", 0.8137, 0.9221, 0.9586], ["O", "1a", 0.8282, 0.0949, 0.617], ["O", "1a", 0.8304, 0.2831, 0.2725], ["O", "1a", 0.8357, 0.4454, 0.4556]], "relaxed_in": "r²SCAN+U (U = 1.7 eV on Mn, 2.5 eV on Fe and 1 eV on V)", "starting_structure": "a calculated one from the Materials Project"}, "ground_state": {"method": "r²SCAN+U", "program": "dft", "energy_above_hull_meV_per_atom": 68}, "notes_on_the_results": {"notes": ["By their coarse meshes of k-points, the list's energies can be several meV off.", "The crystal's relaxation began in space group R3 with 36 atoms in the primitive cell, and didn't keep that symmetry.", "The magnetic order is undecided, since the lowest states are too close to rank with confidence. One of them has opposed spins and no net moment, and the values are for another.", "No state is clearly lower than this one, of those found from 90 collinear starts. The list's distances and energies, per Mn or Fe or V atom, are from rougher runs with fewer k-points, on the structure relaxed from parallel spins. With the full k-points, and relaxed only where that promised a gain, the best other state lies 0.1 meV per Mn or Fe or V atom lower. That is so slight that parallel spins are shown by convention. The gap depends on the order: in r²SCAN+U and on the same k-points, another state, with opposed spins and no net moment, has a gap that is 0.17 eV wider. In the rougher runs, an opposed order at +0.7 meV per Mn or Fe or V atom has a gap in r²SCAN+U that is 0.23 eV wider than parallel spins'. The list leaves out further states, from +0.1 up.", "The electrons with a U may settle in several states, and this is the lowest that a search found in this cell. The orbitals with a U have less symmetry than the starting structure, and the atoms were free to follow. A run that starts from free atoms' orbitals, with high parallel spins, ends instead in a metal. That lies 7 meV per atom above the lowest state that a search of the orbitals finds, with both on a starting guess that a learned potential had relaxed and DFT hadn't."]}}